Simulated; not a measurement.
{"formula": "BiAs2S4", "space_group": "P1", "property": "Seebeck coefficient against doping and temperature", "of": {"carriers": "electrons"}, "method": {"name": "Boltzmann equation at a constant relaxation time, on HSE06's bands with spin–orbit coupling, as our own script fitted them to its levels and r²SCAN's", "program": "The DFT code and BoltzTraP2 26.3.1", "known_error": "In our only tests with gaps over 1 eV in r²SCAN, on three oxides and TiCoSb, whose gaps reach 2.2 eV, it fell short of all 14 measured coefficients, typically by a third."}, "notes": ["BoltzTraP2 interpolated the bands from 592 k-points that symmetry leaves distinct, and misses further points near the edges by about 1 meV.", "Each mass is that of one parabolic band with as many electrons and the same conductivity or Seebeck coefficient.", "The values without an axis are for grains of all orientations side by side. In so low a symmetry the axes are the conductivity's principal ones, which are found anew at each doping and temperature.", "While one sign of carrier conducts, the coefficient depends on how the relaxation time changes with energy, and not on its length. The second set of values has scattering in proportion to the density of states, which in doped crystals missed measurements by more, nearly always falling short, and sometimes had the wrong sign.", "The highest power factor is sought among the dopings of 10¹⁷ to 10²¹ per cm³ that give the coefficient the carriers' own sign, and leave the Fermi level within 0.5 eV of the gap.", "Doping only moves the Fermi level in the static crystal's bands, which is crude at 10²¹ per cm³. Phonon drag and polarons are left out, and whether the crystal can be so doped or so heated isn't calculated.", "The remaining notes are on the crystal's structure and ground state.", "Without spin–orbit coupling, the gap in r²SCAN+rVV10 of a compound of Pb, Bi or Po can be far wider than the real one, as it is in PbTe and Bi₂Te₃.", "With spin–orbit coupling a gap in r²SCAN+rVV10 is usually too narrow, so it needn't be nearer the real one than the gap without."], "structure": {"cell": {"a": 7.033, "b": 7.358, "c": 7.817, "alpha": 98.87, "beta": 109.88, "gamma": 108.39}, "sites": [["Bi", "1a", 0, 0, 0], ["Bi", "1a", 0.2053, 0.4585, 0.7309], ["As", "1a", 0.1472, 0.7736, 0.4078], ["As", "1a", 0.626, 0.3143, 0.3332], ["As", "1a", 0.6443, 0.2437, 0.8476], ["As", "1a", 0.6498, 0.6596, 0.4596], ["S", "1a", 0.2532, 0.7986, 0.1764], ["S", "1a", 0.3595, 0.2219, 0.5792], ["S", "1a", 0.3915, 0.2979, 0.0425], ["S", "1a", 0.5547, 0.9369, 0.8821], ["S", "1a", 0.8205, 0.8031, 0.2839], ["S", "1a", 0.863, 0.1572, 0.693], ["S", "1a", 0.9212, 0.6924, 0.7318], ["S", "1a", 0.9773, 0.4051, 0.3378]], "relaxed_in": "r²SCAN+rVV10", "starting_structure": "a calculated one from the Alexandria database"}, "values": {"net_doping_per_cm3": [1e+18, 1e+19, 1e+20, 1e+21], "seebeck_coefficient_microvolt_per_K": {"300 K": [-534, -337, -153, -48], "600 K": [-628, -430, -238, -76], "900 K": [-672, -478, -282, -99]}, "seebeck_coefficient_with_scattering_by_density_of_states_microvolt_per_K": {"300 K": [-486, -288, -100, -34], "600 K": [-568, -370, -178, -44], "900 K": [-619, -425, -230, -64]}, "seebeck_coefficient_by_axis_microvolt_per_K": {"best conducting": {"300 K": [-531, -334, -149, -42], "600 K": [-621, -423, -231, -73], "900 K": [-669, -473, -277, -98]}, "second": {"300 K": [-534, -337, -154, -58], "600 K": [-635, -437, -246, -79], "900 K": [-677, -484, -288, -97]}, "third": {"300 K": [-567, -369, -180, -45], "600 K": [-649, -451, -255, -80], "900 K": [-677, -494, -297, -114]}}, "conductivity_over_relaxation_time_1e18_per_ohm_m_s": {"300 K": [0.031, 0.31, 2.8, 16], "600 K": [0.023, 0.22, 2.1, 14], "900 K": [0.017, 0.17, 1.7, 12]}, "conductivity_over_relaxation_time_by_axis_1e18_per_ohm_m_s": {"best conducting": {"300 K": [0.06, 0.6, 5.4, 26], "600 K": [0.042, 0.42, 3.9, 24], "900 K": [0.031, 0.31, 3.0, 21]}, "second": {"300 K": [0.027, 0.27, 2.4, 16], "600 K": [0.02, 0.2, 1.9, 14], "900 K": [0.016, 0.16, 1.5, 12]}, "third": {"300 K": [0.0063, 0.063, 0.65, 4.5], "600 K": [0.0057, 0.057, 0.55, 4.0], "900 K": [0.0048, 0.048, 0.46, 3.6]}}, "undoped_seebeck_coefficient_microvolt_per_K": {"900 K": -161}, "undoped_seebeck_coefficient_with_scattering_by_density_of_states_microvolt_per_K": {"900 K": -220}, "undoped_seebeck_coefficient_by_axis_microvolt_per_K": {"best conducting": {"900 K": -408}, "second": {"900 K": -120}, "third": {"900 K": 371}}, "undoped_conductivity_over_relaxation_time_1e18_per_ohm_m_s": {"900 K": 0.0016}, "undoped_conductivity_over_relaxation_time_by_axis_1e18_per_ohm_m_s": {"best conducting": {"900 K": 0.0023}, "second": {"900 K": 0.0015}, "third": {"900 K": 0.00095}}, "undoped_carriers_of_each_sign_per_cm3": {"900 K": 5.5e+16}, "fermi_level_above_the_conduction_band_bottom_eV": {"300 K": [-0.1, -0.04, 0.03, 0.18], "600 K": [-0.27, -0.15, -0.02, 0.17], "900 K": [-0.45, -0.27, -0.09, 0.14]}, "conductivity_mass_in_electron_masses": {"300 K": [0.9, 0.91, 1.0, 1.8], "600 K": [1.2, 1.3, 1.3, 2.0], "900 K": [1.6, 1.6, 1.7, 2.3]}, "seebeck_mass_in_electron_masses": {"300 K": [1.4, 1.4, 1.3, 1.6], "600 K": [1.4, 1.4, 1.4, 1.3], "900 K": [1.4, 1.4, 1.4, 1.2]}, "highest_power_factor_over_relaxation_time_1e10_W_per_m_K2_s": {"300 K": 6.6, "600 K": 14, "900 K": 17}, "doping_at_that_power_factor_per_cm3": {"300 K": 9e+19, "600 K": 3e+20, "900 K": 3e+20}, "seebeck_coefficient_at_that_power_factor_microvolt_per_K": {"300 K": -158, "600 K": -168, "900 K": -182}, "gap_of_these_bands_eV": 1.36}, "ground_state": {"method": "r²SCAN+rVV10", "program": "dft", "energy_above_hull_meV_per_atom": 90, "magnetic_order": "none"}, "notes_on_the_results": {"notes": ["The bands are r²SCAN's, corrected by a fit to HSE06's own levels at 40 k-points. Near the edges the fit misses a point that is left out of it by about 6 meV, on average.", "The bands have a gap of 1.36 eV, against a gap of 1.04 eV in r²SCAN with spin–orbit coupling.", "Within 0.3 eV of their bottom, the conduction bands have minima at a point near k = (0.15, 0.13, −0.57) (2 valleys, in one spin–orbit branch) and at a point near k = (−0.57, 0.23, 0.12) (2 valleys, in one spin–orbit branch, 0.28 eV higher). Here k is in the reciprocal axes of the conventional cell. Valleys with a barrier of under 15 meV between them count as one. Where the coupling parts the spins, a valley that is named for a point may lie beside it.", "The undoped values hang on the gap, and the coefficient above all on the assumption that electrons and holes have the same relaxation time. At 900 K they hold only for a perfect crystal, since a real one's defects can outnumber so few carriers. At 300 and 600 K the gap is too wide for the sums to give them."]}, "run_times": {"this_property": ["r²SCAN single point (14 atoms, 36 k-points): 15 s on 4 vCPUs (AMD EPYC).", "r²SCAN single point (14 atoms, 120 k-points): 14 s on 16 vCPUs (AMD EPYC).", "r²SCAN single point with band energies, 3 runs (14 atoms, 36 k-points): from 13 s (bands at 45 k-points) to 21 s (bands at 141 k-points) on 16 vCPUs (AMD EPYC), summing to 49 s.", "r²SCAN single point with band energies (14 atoms, 36 k-points, bands at 15 k-points): 21 s on 4 vCPUs (AMD EPYC).", "r²SCAN+SOC single point with band energies, 10 runs (14 atoms, 36 k-points): from 16 s (bands at 12 k-points) to 78 s (bands at 90 k-points) on 16 vCPUs (AMD EPYC), summing to 8.4 min.", "Gaussian-process model of a hybrid's correction to the bands, 3 runs: 8 s each on 4 vCPUs (Intel Xeon), summing to 24 s.", "HSE06+SOC single point with band energies, 3 runs (14 atoms, 18 k-points, light settings): from 1.7 min (bands at 12 k-points) to 2.0 min (bands at 9 k-points) on 32 vCPUs (AMD EPYC), summing to 5.6 min.", "BoltzTraP2, band interpolation and Boltzmann transport (14 atoms, 18 bands, 592 irreducible k-points): 10 s on 4 vCPUs (Intel Xeon).", "BoltzTraP2, band interpolation and search for valleys (14 atoms, 18 bands, 592 irreducible k-points): 7 s on 4 vCPUs (Intel Xeon).", "Together these used 5.6 vCPU-hours."]}}